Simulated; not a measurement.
{"formula": "Ba4TeSe3", "space_group": "Pmmm", "property": "electronic permittivity and Born charges", "method": {"name": "HSE06 perturbation theory, with the ions held, on the structure from r²SCAN+rVV10", "program": "dft", "known_error": "In our tests of HSE06 on 19 crystals without moments, the electronic permittivity was typically 2% from the measured one, and at worst 35% too low."}, "notes": ["The indices and the reflectance, at normal incidence, hold well below the gap and above the vibrations, and the polarisability is by Clausius and Mossotti's relation. A single permittivity is a mean over directions, and the single index and the reflectance follow from the mean electronic permittivity. The principal indices are listed lowest first, and the birefringence is their spread.", "Tensors have x along a and y in the plane of a and b, and a Born tensor is that of the atom at its site's listed position, with a row for each direction of the field. An element's sites are numbered in the structure's order.", "The structure's stability wasn't tested in HSE06.", "The values leave out spin–orbit coupling.", "The remaining notes are on the crystal's structure and ground state.", "The gap in r²SCAN+rVV10 is typically 20 to 30% too narrow, by our tests.", "With spin–orbit coupling a gap in r²SCAN+rVV10 is usually too narrow, so it needn't be nearer the real one than the gap without."], "caution": "Some of these results are doubtful; see the notes after them.", "structure": {"cell": {"a": 4.738, "b": 6.729, "c": 9.503}, "sites": [["Ba", "1a", 0, 0, 0], ["Ba", "1c", 0, 0, 0.5], ["Ba", "2t", 0.5, 0.5, 0.2625], ["Te", "1e", 0, 0.5, 0], ["Se", "1g", 0, 0.5, 0.5], ["Se", "2s", 0.5, 0, 0.253]], "relaxed_in": "r²SCAN+rVV10", "starting_structure": "a calculated one from the Open Quantum Materials Database"}, "values": {"electronic_permittivity": 4.83, "refractive_index": 2.2, "principal_refractive_indices": [2.198, 2.199, 2.2], "birefringence": 0.002, "reflectance_below_the_gap": 0.14, "electronic_polarisability_Å3_per_formula_unit": 40.6, "electronic_permittivity_tensor": [[4.83, 0, 0], [0, 4.84, 0], [0, 0, 4.83]], "born_charges_e": [{"site": "Ba1", "mean": 2.52, "tensor": [[2.47, 0, 0], [0, 2.61, 0], [0, 0, 2.46]]}, {"site": "Ba2", "mean": 2.55, "tensor": [[2.57, 0, 0], [0, 2.47, 0], [0, 0, 2.61]]}, {"site": "Ba3", "mean": 2.53, "tensor": [[2.55, 0, 0], [0, 2.49, 0], [0, 0, 2.55]]}, {"site": "Te", "mean": -2.4, "tensor": [[-2.38, 0, 0], [0, -2.42, 0], [0, 0, -2.39]]}, {"site": "Se1", "mean": -2.58, "tensor": [[-2.65, 0, 0], [0, -2.45, 0], [0, 0, -2.64]]}, {"site": "Se2", "mean": -2.58, "tensor": [[-2.56, 0, 0], [0, -2.6, 0], [0, 0, -2.57]]}]}, "ground_state": {"method": "r²SCAN+rVV10", "program": "dft", "energy_above_hull_meV_per_atom": 19, "magnetic_order": "none"}, "notes_on_the_results": {"notes": ["Those differ slightly, which adds to the error of any difference between the runs, and can by itself fail a check.", "The field's k-mesh was a little too coarse. So HSE06's response is corrected by two thirds of the change that r²SCAN shows from that mesh to a converged one, since HSE06's electronic permittivity changed by about that share in our tests. Uncorrected, the mean electronic permittivity is 4.73."]}, "run_times": {"this_property": ["HSE06 single point (8 atoms, 18 k-points): 13 s on 16 vCPUs (AMD EPYC).", "HSE06 DFPT permittivity and Born charges with their ground state (8 atoms, 18 k-points): 12 min on 16 vCPUs (AMD EPYC).", "r²SCAN DFPT permittivity and Born charges with their ground state (8 atoms, 18 k-points): 1.9 min on 4 vCPUs (AMD EPYC).", "r²SCAN DFPT permittivity and Born charges with their ground state (8 atoms, 48 k-points, further k-points of its own for the field's response): 33 s on 16 vCPUs (AMD EPYC).", "Together these used 3.5 vCPU-hours."]}}